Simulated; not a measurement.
{"formula": "KMn3FeO8", "space_group": "Cm", "property": "electric field gradients and quadrupole couplings", "method": {"name": "r²SCAN+U (U = 1.7 eV on Mn and 2.5 eV on Fe)", "program": "dft", "known_error": "In our tests on 74 crystals, none a known magnet or with a U, 83 quadrupole couplings lay typically 10% from the measured ones, but small ones can be far off, and in four salts with nearly degenerate d orbitals Fe's Mössbauer splittings were mostly 1.6 to 3 times too large."}, "notes": ["The gradients are for atoms at rest. Vzz is the tensor's principal value of largest size. A coupling is the size of eQVzz/h, for the isotope's tabulated quadrupole moment Q (Stone, IAEA, INDC(NDS)-0833, 2021). A site's number counts its element's sites in the structure's order.", "The gradients are those of the magnetic state, whose order, uneven filling of the orbitals or slight distortion can give a site a gradient or an asymmetry that the structure's symmetry forbids. Where it makes a site's atoms differ, the largest is given. An NQR line leaves out the hyperfine field of that order, which would split it.", "The remaining notes are on the crystal's structure and ground state.", "In our tests on oxides, the gap in r²SCAN with a U missed measured ones by 0.5 eV on average, and was about as often too wide as too narrow.", "r²SCAN+U can choose the wrong magnetic order, or give one to a crystal that really has none."], "caution": "Some of these results are doubtful; see the notes after them.", "structure": {"cell": {"a": 13.709, "b": 2.905, "c": 9.698, "beta": 133.51}, "sites": [["K", "2a", 0, 0, 0], ["Mn", "2a", 0.1493, 0, 0.4765], ["Mn", "2a", 0.3378, 0, 0.1843], ["Mn", "2a", 0.8543, 0, 0.5216], ["Fe", "2a", 0.6638, 0, 0.8151], ["O", "2a", 0.035, 0, 0.7181], ["O", "2a", 0.3049, 0, 0.9626], ["O", "2a", 0.3503, 0, 0.3947], ["O", "2a", 0.3398, 0, 0.6397], ["O", "2a", 0.6579, 0, 0.3522], ["O", "2a", 0.6588, 0, 0.6078], ["O", "2a", 0.7141, 0, 0.0741], ["O", "2a", 0.9614, 0, 0.2897]], "relaxed_in": "r²SCAN+U (U = 1.7 eV on Mn and 2.5 eV on Fe)", "starting_structure": "a guess, made by putting other elements into another crystal's structure, and relaxing or resizing it with learned potentials"}, "values": {"sites": {"K": {"Vzz_1e21_V_per_m2": 3.35, "asymmetry": 0.31, "isotope": "39K", "quadrupole_coupling_size_MHz": 4.89, "highest_NQR_line_MHz": 2.49}, "Mn1": {"Vzz_1e21_V_per_m2": 2.05, "asymmetry": 0.63, "Vzz_axis": "along c", "isotope": "55Mn", "quadrupole_coupling_size_MHz": 16.4, "highest_NQR_line_MHz": 4.61}, "Mn2": {"Vzz_1e21_V_per_m2": 2.08, "asymmetry": 0.9, "Vzz_axis": "at 88° to its shortest bond (to O)", "isotope": "55Mn", "quadrupole_coupling_size_MHz": 16.6, "highest_NQR_line_MHz": 4.47}, "Mn3": {"Vzz_1e21_V_per_m2": -3.35, "asymmetry": 0.75, "Vzz_axis": "towards a neighbouring O", "isotope": "55Mn", "quadrupole_coupling_size_MHz": 26.8, "highest_NQR_line_MHz": 7.38}, "Fe": {"Vzz_1e21_V_per_m2": 2.47, "asymmetry": 0.07}, "O1": {"Vzz_1e21_V_per_m2": 6.45, "asymmetry": 0.63, "isotope": "17O", "quadrupole_coupling_size_MHz": 3.99, "highest_NQR_line_MHz": 1.12}, "O2": {"Vzz_1e21_V_per_m2": 5.95, "asymmetry": 0.06, "isotope": "17O", "quadrupole_coupling_size_MHz": 3.68, "highest_NQR_line_MHz": 1.1}, "O3": {"Vzz_1e21_V_per_m2": -10.3, "asymmetry": 0.11, "isotope": "17O", "quadrupole_coupling_size_MHz": 6.35, "highest_NQR_line_MHz": 1.9}, "O4": {"Vzz_1e21_V_per_m2": -3.33, "asymmetry": 0.11, "isotope": "17O", "quadrupole_coupling_size_MHz": 2.06, "highest_NQR_line_MHz": 0.617}, "O5": {"Vzz_1e21_V_per_m2": -3.32, "asymmetry": 0.44, "isotope": "17O", "quadrupole_coupling_size_MHz": 2.05, "highest_NQR_line_MHz": 0.595}, "O6": {"Vzz_1e21_V_per_m2": -9.03, "asymmetry": 0.17, "isotope": "17O", "quadrupole_coupling_size_MHz": 5.59, "highest_NQR_line_MHz": 1.67}, "O7": {"Vzz_1e21_V_per_m2": -6.38, "asymmetry": 0.58, "isotope": "17O", "quadrupole_coupling_size_MHz": 3.95, "highest_NQR_line_MHz": 1.12}, "O8": {"Vzz_1e21_V_per_m2": -9.47, "asymmetry": 0.37, "isotope": "17O", "quadrupole_coupling_size_MHz": 5.86, "highest_NQR_line_MHz": 1.71}}}, "ground_state": {"method": "r²SCAN+U", "program": "dft", "energy_above_hull_meV_per_atom": 0, "magnetic_order": "antiferromagnetic"}, "notes_on_the_results": {"notes": ["By Löwdin's projections, Mn1's d orbitals hold 4.97 electrons, and dxy + dx²−y² − (dxz + dyz)/2 − dz² is −0.02, with z along the axis of Vzz; Mn2's d orbitals hold 4.96 electrons, and dxy + dx²−y² − (dxz + dyz)/2 − dz² is 0.00, with z along the axis of Vzz; Mn3's d orbitals hold 4.97 electrons, and dxy + dx²−y² − (dxz + dyz)/2 − dz² is −0.08, with z along the axis of Vzz. These counts move charge from anions to cations, so they compare only between sites with like neighbours, and to about 0.03 electron. A positive imbalance makes Vzz more positive, but uneven p orbitals, which aren't counted, often outweigh it.", "Where the asymmetry is near 1, Vzz's sign and axis say little."]}, "run_times": {"this_property": ["r²SCAN+U single point with electric field gradients (26 atoms, 150 k-points, spin-polarised): 84 s on 16 vCPUs (Intel Xeon).", "r²SCAN+U single point (26 atoms, 150 k-points, spin-polarised): 76 s on 16 vCPUs (Intel Xeon).", "Together these used 43 vCPU-minutes."]}}